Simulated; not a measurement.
{"series": "Knocking Mo, kicked with one shared ligand, off Mo(110), with half a layer of O in threefold hollows (2×1), along the normal, after a modification (added F)", "what_changes": "the coverage, and with it the site", "about": "These values are gathered from the members' own records, and the series may have further members that aren't given here. A pair of members is compared in the methods that have both. The methods disagree on it if two put it in opposite orders, each by more than any stated margin, and it's otherwise too close to tell if one is within that margin. Signs are counted likewise. A percentage is null where the mean size is within the margin. Agreement between methods doesn't show that they're right.", "quantities": [{"quantity": "the least kick that takes it off, in eV", "methods_and_checks": ["Molecular dynamics in r²SCAN in VASP, on few k-points, with each threshold found to within 3%. Where surfaces are compared, each has one site, chosen for its few bonds to the host, and beside a foreign atom if any is. It needn't be the easiest site. A group's atoms all get the same velocity, and the threshold for a recoil of just one of them could be quite different. A sample was searched again in other functionals. Three thresholds in r²SCAN were checked against electron-beam damage. A threshold's largest part is the energy to free an atom, which was checked by 24 elements' cohesive energies, without zero-point or spin–orbit terms. In r²SCAN those are a mean of 0.36 eV (6%) off, and the differences between elements 0.51 eV (25%), of which 94% have the right sign. The three thresholds meet the marks that were set beforehand, but those differences miss theirs, of 20%, so a comparison between elemental solids is rough."], "members": [{"member": "none: MoO from atom 52, with 13 bonds to Mo and O", "note": "Mo leaves. It probably has to squeeze past another atom.", "r²SCAN": 12.3}, {"member": "8 in the cell, or 7.2 per nm²: MoO from atom 42, with 14 bonds to F, Mo and O", "note": "MoF leaves. It probably has to squeeze past another atom.", "r²SCAN": 14.9}]}, {"quantity": "the frozen removal energy, in eV", "methods_and_checks": ["In VASP, on few k-points. The energy to take the kicked atoms far away with every atom frozen, theirs and the slab's, as single points on the r²SCAN structure. The slab and the free atoms are each neutral, and each the lowest that a few starting spins led to. The other methods start from r²SCAN's electronic states, and only rVV10 has long-range dispersion. Nothing relaxes, so it's more than a desorption energy. It can't be measured."], "members": [{"member": "none: MoO from atom 52, with 13 bonds to Mo and O", "r²SCAN": 11.48, "r²SCAN+rVV10": 11.97, "PBEsol": 12.71, "RPBE": 10.1}, {"member": "8 in the cell, or 7.2 per nm²: MoO from atom 42, with 14 bonds to F, Mo and O", "r²SCAN": 10.75, "r²SCAN+rVV10": 11.29, "PBEsol": 12.07, "RPBE": 9.22}], "agreement": {"margin": 0.1, "all methods": {"on_each_member's_sign": {"agree": 2, "disagree": 0}, "on_each_pair's_order": {"agree": 1, "disagree": 0}}, "r²SCAN+rVV10 against r²SCAN": {"on_each_member's_sign": {"agree": 2, "disagree": 0}, "on_each_pair's_order": {"agree": 1, "disagree": 0}, "mean_difference": 0.515, "mean_absolute_difference_as_percent_of_the_mean_size": 4.6, "mean_absolute_difference_in_changes_between_members_as_percent_of_their_mean_size": 6.8}, "PBEsol against r²SCAN": {"on_each_member's_sign": {"agree": 2, "disagree": 0}, "on_each_pair's_order": {"agree": 1, "disagree": 0}, "mean_difference": 1.28, "mean_absolute_difference_as_percent_of_the_mean_size": 11.5, "mean_absolute_difference_in_changes_between_members_as_percent_of_their_mean_size": 12.3}, "RPBE against r²SCAN": {"on_each_member's_sign": {"agree": 2, "disagree": 0}, "on_each_pair's_order": {"agree": 1, "disagree": 0}, "mean_difference": -1.46, "mean_absolute_difference_as_percent_of_the_mean_size": 13.1, "mean_absolute_difference_in_changes_between_members_as_percent_of_their_mean_size": 20.5}}}]}